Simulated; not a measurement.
{"formula": "La2IrCuSn4", "space_group": "Amm2", "property": "relaxed structure and formation energy", "method": {"name": "r²SCAN", "program": "dft", "known_error": "On alloys and other crystals with few anions or none in our tests, it missed measured formation enthalpies by 0.05 eV per atom and volumes by 1.5% on average. Its competing phases and elements may have used any of our builds. Put on one zero, their energies agreed within 0.13 meV per atom in nine of ten, but about one magnetic run in fifty ended in another state."}, "notes": ["A learned potential took the relaxation's first steps, and DFT finished it. No distortion of lower symmetry was looked for, except any that an order of spins or orbitals brings, so the crystal may be unstable against one.", "The values with spin–orbit coupling rest on a further run, with no atom moved. All the others leave it out.", "The hull is built from a list of measured and predicted phases of these elements, in the same method. Most of those were relaxed by a learned potential and then loosely by DFT, which in a few left the potential's cell as it was.", "In our tests the cohesive energies of 22 transition metals missed by 0.4 eV per atom on average, and a compound carries its elements' errors in proportion.", "The states at the Fermi level are averaged over about 0.1 eV.", "A label such as La1 counts that element's sites, in the structure's order.", "The formation energy is relative to double hcp La, fcc Ir, fcc Cu and grey Sn.", "Our list of phases has no other structure of this formula, so none was compared.", "r²SCAN puts grey tin, the reference for Sn, about 0.1 eV per atom too far below white tin, the metal (against the real difference in Mehl et al., arXiv:2010.07168). So a metal's formation energy can be about 0.1 eV too high for each Sn atom, as our fit to measured intermetallics also finds, with a wide scatter. That changes its energy above the hull only where elemental Sn is a competing phase."], "values": {"formation_energy_eV_per_atom": -0.685, "energy_above_hull_meV_per_atom": 9, "cohesive_energy_eV_per_atom": 4.68, "band_gap_eV": 0.0, "states_at_fermi_level_per_eV_per_atom": 0.37, "unenhanced_sommerfeld_coefficient_mJ_per_K2_per_mol_of_atoms": 0.88, "density_g_per_cm3": 8.44, "volume_Å3_per_atom": 24.81, "magnetic_order": "none", "formation_energy_with_spin_orbit_eV_per_atom": -0.682, "band_gap_with_spin_orbit_eV": 0.0, "states_at_fermi_level_with_spin_orbit_per_eV_per_atom": 0.37, "dimensions_of_bonding": 3, "is_polar": true, "nearest_neighbours_Å": {"Cu–Sn": 2.5, "Ir–Sn": 2.57, "La–Sn": 3.36}, "neighbours": {"La1": "10 Sn at 3.36 to 3.75 Å and 4 Cu at 3.44 Å", "La2": "10 Sn at 3.47 to 3.62 Å and 4 Ir at 3.53 Å", "Ir": "5 Sn (1 at 2.57, 2 at 2.64 and 2 at 2.66 Å) and 4 La at 3.53 Å", "Cu": "5 Sn (1 at 2.50, 2 at 2.67 and 2 at 2.69 Å) and 4 La at 3.44 Å", "Sn1 and Sn4": "2 Ir at 2.64 to 2.66 Å, 2 Cu at 2.67 to 2.69 Å, 4 Sn at 3.25 Å and 4 La at 3.36 to 3.57 Å [distorted cuboctahedron]", "Sn2": "1 Ir at 2.57 Å, 2 Sn at 2.83 Å and 6 La (4 at 3.47 and 2 at 3.75 Å)", "Sn3": "1 Cu at 2.50 Å, 2 Sn at 2.83 Å and 6 La (4 at 3.53 and 2 at 3.62 Å)"}, "lowest_mixture_of_other_formulas": [{"formula": "La2IrSn4", "space_group": "Pnma", "share_of_atoms": 0.438, "formation_energy_eV_per_atom": -0.782, "structure_is_by_analogy": true}, {"formula": "LaCu2Sn2", "space_group": "P4/nmm", "share_of_atoms": 0.312, "formation_energy_eV_per_atom": -0.501, "structure_is_from": "the Materials Project"}, {"formula": "LaIrSn2", "space_group": "Cmcm", "share_of_atoms": 0.25, "formation_energy_eV_per_atom": -0.779, "structure_is_by_analogy": true}], "energy_above_that_mixture_meV_per_atom": 9}, "structure": {"cell": {"a": 4.657, "b": 4.545, "c": 18.753}, "sites": [["La", "2a", 0, 0, 0], ["La", "2b", 0.5, 0, 0.2237], ["Ir", "2a", 0, 0, 0.7963], ["Cu", "2b", 0.5, 0, 0.4398], ["Sn", "2a", 0, 0, 0.3678], ["Sn", "2a", 0, 0, 0.6594], ["Sn", "2b", 0.5, 0, 0.5732], ["Sn", "2b", 0.5, 0, 0.8648]], "relaxed_in": "r²SCAN", "before_relaxation": {"source": "a calculated one from the Open Quantum Materials Database", "space_group": "Amm2", "cell": {"a": 4.692, "b": 4.541, "c": 18.873}, "sites": [["La", "2a", 0, 0, 0], ["La", "2b", 0.5, 0, 0.2228], ["Ir", "2a", 0, 0, 0.7948], ["Cu", "2b", 0.5, 0, 0.4394], ["Sn", "2a", 0, 0, 0.3676], ["Sn", "2a", 0, 0, 0.6581], ["Sn", "2b", 0.5, 0, 0.5727], ["Sn", "2b", 0.5, 0, 0.8636]]}}, "notes_on_the_results": {"notes": ["No lower state came from starting with parallel spins."]}, "run_times": {"relaxation_and_ground_state": ["The learned potential PET-MAD, first guess at the structure, which DFT may not use (8 atoms): 9 s on 4 vCPUs (AMD EPYC).", "r²SCAN single point, 5 runs (8 atoms): from 16 s (160 k-points, light settings) to 44 s (540 k-points) on 4 vCPUs (AMD EPYC), summing to 2.3 min.", "r²SCAN relaxation, 2 runs (8 atoms): 20 s (216 k-points, 5 steps) and 27 s (540 k-points, 4 steps) on 16 vCPUs (AMD EPYC).", "r²SCAN single point with band energies (8 atoms, 280 k-points, bands at 214 k-points): 19 s on 16 vCPUs (AMD EPYC).", "r²SCAN single point with density of states (8 atoms, 100 k-points, 800-point k-mesh for the density of states): 35 s on 4 vCPUs (AMD EPYC).", "r²SCAN+SOC single point with density of states (8 atoms, 100 k-points, 800-point k-mesh for the density of states): 45 s on 16 vCPUs (AMD EPYC).", "Together these used 42 vCPU-minutes."]}}